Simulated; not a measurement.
{"material": "amorphous SiO₂/largely crystalline HfO₂ with an oxide layer of 50% Tc and 50% Yb", "family": "dipole layers between amorphous silica and largely crystalline hafnia", "design": {"dopant": "Tc", "codopant": "Yb", "share": 50}, "added_cations_1e14_per_cm2": {"Tc": 3.63, "Yb": 3.63}, "method": "Learned potentials made this structure. NEP89 quenched the two films, and PET-MAD relaxed them, and then, with every mass set to 25 u, melted the middle of the stack at 5000 K, held it at 3200 K for 4.5 ps, cooled it to 1400 K in 9 ps and then to 100 K, and relaxed it. r²SCAN in VASP at 420 eV (PAW, Γ point, dipole correction) then relaxed it for up to 12 steps, towards 0.12 eV/Å. Atoms tagged 0 stayed where the potentials put them, and those tagged 2 moved as one body. A threshold shift is the vacuum step of a blank, which is the same stack with a layer of HfO₂, less this stack's. The learned potential is poor for open 4f shells, so it melted Lu in place of Yb, and only the DFT relaxation tells the two apart. There Yb is trivalent, with its 4f electrons held in the core, so their levels are left out of the gap. In trials with Tc alone, no chain of bonds joined the silica to the hafnia in 8 of 11 cells. The shift of such a cell is that of two separate faces with the oxide between them, and not of a bonded gate stack. Our DFT code has no PAW file of Eu, Gd or Yb with 4f in the core, so VASP calculated these cells. The undoped ones are our DFT code's.", "check_against_measurements": "This method missed its check: for six elements, differences between mean shifts were 0.32 V off, where 0.25 was allowed and predicting no change gives 0.44. That supports a large change's direction, and not its size. The other quantities are unchecked. No measured shift was compared for Tc. No measured shift was compared for Yb.", "limits": "There is no silicon channel, gate metal or fixed charge, and the layer was put at the interface by hand. The potentials have no explicit long-range electrostatics. PET-MAD's energies favour large dipoles more than r²SCAN's do, so it probably exaggerates differences between layers. The slab's free faces can set its gap. The melt's height is fixed by an assumed volume for each oxide, which the added thickness mostly repeats.", "note": "This is one small glass. Its step scatters from glass to glass by 0.6 to 1.2 V, depending on the layer, so only the mean of many is a prediction. A state's shares are of its weight inside VASP's PAW spheres, and another division would give other shares.", "zero_of_the_shifts": "The blank only adds HfO₂ to HfO₂, which should shift nothing, yet its vacuum step lies 0.26 ± 0.05 V from that of the stack with no layer, for an unknown cause. So the zero of these shifts is unsure by about that much, and those from the blank were mostly more negative than the measured ones.", "r2SCAN": {"vacuum_step_hafnia_less_silica_eV": -1.592, "slab_gap_eV": 1.208, "highest_filled_state_shares": {"O": 0.96, "Si": 0.01, "Hf": 0.0, "Tc": 0.0, "Yb": 0.03}, "lowest_empty_state_shares": {"O": 0.4, "Si": 0.0, "Hf": 0.03, "Tc": 0.57, "Yb": 0.0}, "threshold_shift_V": 0.253, "largest_force_left_eV_per_angstrom": 0.889, "dopants": {"Tc": {"effective_coordination_number": 3.89, "oxygen_bond_angstrom": 1.712, "share_of_its_oxygens_on_Si": 0.06, "share_of_its_oxygens_on_Hf": 0.38}, "Yb": {"effective_coordination_number": 4.82, "oxygen_bond_angstrom": 2.161, "share_of_its_oxygens_on_Si": 0.44, "share_of_its_oxygens_on_Hf": 0.44}}, "Si_O_Si_bridges": 44, "oxygens_on_one_Si": 8, "O_O_bonds": 0}, "structure_from_the_learned_potentials": {"cell_angstrom": [10.5, 10.5, 31.0], "elements": "O Si O O O O Si O O O Si O O O Si O O Si O Si O Si O O O Si O Si Si O Si Si O O O O Si O O O O O Si O O O O O Si Si Si Si O O O O O O O O Si O O Si Si Si O O Si O Si O Hf O O O Hf Hf Hf O O O Hf Hf O O O Hf Hf O O Hf O O O O Hf O O Hf Hf Hf O O O O O O Hf O Hf O O O O O Hf O Hf Hf O Hf O Hf O O O O O O Hf O Hf O O O O O Hf Hf O O O O O O O O Tc O O Yb O Yb O O Tc O O O O Yb O O O O O Tc Tc O Yb O", "tags": "1010111101100101101110101000101111011100001000010010101001000001011011002222222111221221121211111221122211222111212121212121212122112212121112111111111111111111111111111111", "positions_angstrom": [[7.988, 10.4, 15.648], [9.276, 6.598, 8.872], [1.147, 10.143, 10.1], [2.996, 5.014, 5.155], [7.476, 1.572, 13.867], [6.683, 9.539, 9.912], [0.137, 5.154, 12.743], [10.45, 0.0, 12.464], [1.563, 6.036, 6.886], [8.523, 6.167, 10.209], [0.005, 0.481, 10.947], [9.256, 2.443, 7.44], [2.486, 1.594, 8.88], [6.343, 9.643, 12.923], [8.118, 1.306, 7.329], [9.054, 0.287, 10.325], [4.393, 7.475, 11.129], [5.619, 5.34, 8.426], [3.357, 0.553, 11.299], [2.599, 0.295, 9.836], [5.757, 3.604, 14.029], [3.418, 9.474, 7.409], [2.94, 2.92, 12.84], [8.483, 7.932, 8.354], [4.812, 1.159, 13.308], [4.455, 5.193, 5.858], [5.246, 6.572, 5.496], [1.819, 4.564, 6.222], [6.395, 0.738, 12.965], [4.248, 5.209, 7.516], [3.274, 1.346, 12.844], [0.884, 3.493, 10.324], [1.761, 5.408, 12.758], [10.425, 4.404, 11.277], [0.328, 7.123, 8.818], [6.671, 6.523, 11.99], [0.52, 0.21, 13.981], [2.4, 4.011, 10.619], [0.644, 3.569, 8.727], [4.739, 2.2, 7.572], [10.146, 8.079, 6.444], [4.772, 8.794, 6.833], [8.155, 5.913, 11.73], [6.522, 4.073, 7.907], [7.016, 1.912, 6.295], [3.622, 9.763, 9.012], [6.17, 6.789, 7.954], [6.689, 1.192, 11.379], [5.922, 2.996, 6.816], [5.887, 7.631, 6.58], [7.443, 0.423, 10.108], [8.675, 8.676, 6.928], [2.118, 0.641, 13.742], [8.685, 10.321, 6.977], [0.591, 1.992, 10.863], [0.257, 4.085, 6.119], [2.465, 3.141, 6.744], [10.268, 4.433, 14.096], [2.119, 8.528, 7.262], [7.323, 1.287, 8.743], [10.026, 3.853, 7.573], [3.101, 0.407, 6.676], [5.366, 3.873, 5.556], [5.187, 6.133, 11.353], [0.922, 7.451, 7.325], [8.529, 1.423, 15.286], [9.472, 6.368, 12.588], [9.201, 5.213, 7.973], [2.882, 4.39, 12.141], [5.465, 5.274, 9.999], [3.167, 1.871, 7.424], [7.318, 8.254, 6.09], [9.728, 2.345, 24.315], [8.373, 9.349, 25.776], [3.122, 5.845, 25.786], [8.372, 5.845, 25.777], [9.74, 5.844, 24.309], [7.071, 4.093, 25.415], [9.74, 9.346, 24.307], [8.797, 1.013, 19.678], [8.312, 3.283, 15.217], [7.008, 9.417, 21.276], [1.826, 7.595, 25.416], [7.077, 7.596, 25.407], [3.778, 9.316, 22.073], [8.314, 0.609, 23.825], [5.923, 2.347, 25.844], [8.333, 3.032, 18.638], [8.193, 7.638, 21.557], [3.064, 4.088, 23.834], [6.05, 9.617, 18.405], [1.818, 0.597, 25.423], [7.376, 5.637, 14.459], [4.398, 4.058, 20.292], [0.731, 9.517, 17.94], [1.669, 7.74, 20.137], [3.035, 0.837, 21.76], [0.67, 2.345, 25.845], [5.593, 4.093, 24.031], [8.246, 4.048, 21.748], [2.925, 4.036, 21.698], [4.488, 5.846, 24.313], [0.344, 4.093, 24.032], [5.932, 5.85, 25.835], [1.86, 2.413, 21.521], [9.514, 4.088, 20.163], [3.076, 7.598, 23.831], [5.592, 0.599, 24.031], [4.476, 2.347, 24.322], [7.022, 2.131, 21.665], [8.518, 0.64, 21.612], [1.764, 5.766, 21.735], [5.933, 9.344, 25.837], [4.303, 2.391, 22.237], [5.603, 7.597, 24.019], [7.856, 4.289, 12.178], [7.071, 0.598, 25.414], [9.534, 5.81, 22.139], [4.487, 9.347, 24.315], [8.651, 6.804, 18.112], [3.114, 2.348, 25.804], [3.075, 7.371, 21.748], [8.315, 4.086, 23.827], [0.194, 5.758, 20.329], [0.681, 5.849, 25.84], [9.427, 9.342, 22.173], [3.122, 9.348, 25.787], [0.136, 2.949, 17.98], [0.344, 0.6, 24.032], [3.063, 0.609, 23.836], [5.374, 9.297, 20.1], [4.504, 0.678, 20.337], [1.819, 4.093, 25.422], [8.364, 2.347, 25.794], [8.241, 4.704, 17.604], [0.355, 7.596, 24.022], [7.071, 7.114, 19.649], [8.328, 7.598, 23.822], [5.61, 2.431, 20.304], [5.7, 5.772, 20.38], [9.497, 7.369, 20.053], [0.68, 9.343, 25.838], [10.497, 5.834, 18.314], [1.499, 0.023, 20.463], [4.067, 7.818, 16.863], [2.851, 2.316, 18.118], [1.912, 4.468, 19.617], [4.45, 7.466, 20.272], [1.734, 9.296, 19.244], [4.328, 5.085, 12.248], [9.377, 6.615, 16.086], [5.143, 9.347, 11.197], [5.132, 5.611, 18.262], [7.829, 0.01, 17.903], [3.327, 9.468, 18.717], [6.978, 4.102, 20.055], [7.352, 4.051, 13.931], [6.821, 7.223, 16.646], [0.289, 9.355, 14.781], [9.473, 2.342, 22.246], [1.902, 4.482, 16.662], [9.011, 8.537, 15.42], [7.022, 5.888, 21.917], [8.615, 1.841, 16.935], [4.817, 5.629, 15.47], [8.867, 8.7, 17.555], [4.312, 5.818, 22.182], [5.204, 6.58, 16.803], [1.737, 3.574, 18.103], [10.082, 1.37, 14.694], [9.989, 4.702, 16.183], [6.559, 2.013, 18.63]]}, "structure_after_r2SCAN": {"cell_angstrom": [10.5, 10.5, 31.0], "elements": "O Si O O O O Si O O O Si O O O Si O O Si O Si O Si O O O Si O Si Si O Si Si O O O O Si O O O O O Si O O O O O Si Si Si Si O O O O O O O O Si O O Si Si Si O O Si O Si O Hf O O O Hf Hf Hf O O O Hf Hf O O O Hf Hf O O Hf O O O O Hf O O Hf Hf Hf O O O O O O Hf O Hf O O O O O Hf O Hf Hf O Hf O Hf O O O O O O Hf O Hf O O O O O Hf Hf O O O O O O O O Tc O O Yb O Yb O O Tc O O O O Yb O O O O O Tc Tc O Yb O", "tags": "1010111101100101101110101000101111011100001000010010101001000001011011002222222111221221121211111221122211222111212121212121212122112212121112111111111111111111111111111111", "positions_angstrom": [[8.431, 9.132, 15.497], [9.276, 6.598, 8.872], [1.128, 10.11, 9.985], [2.996, 5.014, 5.155], [7.437, 0.532, 13.99], [6.652, 9.477, 9.711], [0.074, 4.926, 12.69], [10.544, -0.243, 12.363], [1.563, 6.036, 6.886], [8.57, 6.284, 10.255], [-0.01, 0.379, 10.894], [9.256, 2.443, 7.44], [2.486, 1.594, 8.88], [6.0, 9.222, 12.621], [8.118, 1.306, 7.329], [9.029, 0.179, 10.305], [4.314, 7.212, 10.99], [5.619, 5.34, 8.426], [3.324, 0.46, 11.287], [2.573, 0.294, 9.826], [6.245, 2.99, 13.345], [3.418, 9.474, 7.409], [3.018, 2.703, 12.931], [8.483, 7.932, 8.354], [4.814, 0.83, 13.391], [4.455, 5.193, 5.858], [5.246, 6.572, 5.496], [1.819, 4.564, 6.222], [6.284, 0.249, 12.912], [4.248, 5.209, 7.516], [3.322, 1.125, 12.882], [0.909, 3.406, 10.304], [1.697, 5.045, 12.989], [10.495, 4.449, 11.127], [0.328, 7.123, 8.818], [6.649, 6.35, 11.993], [0.674, -0.297, 13.872], [2.43, 3.829, 10.712], [0.644, 3.569, 8.727], [4.739, 2.2, 7.572], [10.146, 8.079, 6.444], [4.772, 8.794, 6.833], [8.179, 5.846, 11.726], [6.522, 4.073, 7.907], [7.016, 1.912, 6.295], [3.622, 9.763, 9.012], [6.17, 6.789, 7.954], [6.734, 0.942, 11.447], [5.922, 2.996, 6.816], [5.887, 7.631, 6.58], [7.421, 0.324, 10.063], [8.675, 8.676, 6.928], [2.16, 0.396, 13.734], [8.685, 10.321, 6.977], [0.518, 1.925, 10.873], [0.257, 4.085, 6.119], [2.465, 3.141, 6.744], [9.952, 3.89, 13.785], [2.119, 8.528, 7.262], [7.323, 1.287, 8.743], [10.026, 3.853, 7.573], [3.101, 0.407, 6.676], [5.366, 3.873, 5.556], [5.171, 5.938, 11.372], [0.922, 7.451, 7.325], [8.542, 0.235, 15.165], [9.503, 6.227, 12.688], [9.201, 5.213, 7.973], [2.893, 4.17, 12.25], [5.478, 5.13, 9.992], [3.167, 1.871, 7.424], [7.318, 8.254, 6.09], [9.667, 0.868, 24.151], [8.312, 7.872, 25.612], [3.062, 4.368, 25.622], [8.312, 4.367, 25.613], [9.68, 4.367, 24.144], [7.011, 2.615, 25.251], [9.68, 7.869, 24.143], [8.654, -0.352, 19.504], [8.257, 2.691, 14.987], [6.967, 8.049, 21.219], [1.765, 6.117, 25.252], [7.017, 6.118, 25.243], [3.696, 7.827, 21.906], [8.254, -0.868, 23.661], [5.862, 0.87, 25.68], [8.165, 1.833, 18.453], [8.116, 6.233, 21.468], [3.004, 2.61, 23.67], [6.05, 8.222, 18.267], [1.758, -0.88, 25.259], [7.354, 5.198, 14.349], [4.318, 2.589, 20.206], [0.921, 7.884, 17.494], [1.622, 6.347, 19.904], [3.031, -0.672, 21.58], [0.61, 0.868, 25.681], [5.533, 2.615, 23.867], [8.209, 2.582, 21.606], [2.836, 2.525, 21.555], [4.428, 4.368, 24.149], [0.284, 2.615, 23.868], [5.872, 4.373, 25.671], [1.831, 0.881, 21.346], [9.428, 2.674, 19.979], [3.016, 6.12, 23.667], [5.532, -0.878, 23.867], [4.416, 0.869, 24.158], [6.976, 0.703, 21.523], [8.46, -0.793, 21.431], [1.722, 4.291, 21.473], [5.873, 7.866, 25.673], [4.24, 0.889, 22.086], [5.543, 6.12, 23.855], [8.077, 4.197, 11.899], [7.011, -0.879, 25.25], [9.508, 4.316, 22.003], [4.427, 7.87, 24.151], [8.595, 5.641, 18.002], [3.054, 0.871, 25.64], [2.994, 5.893, 21.587], [8.255, 2.609, 23.662], [0.106, 4.296, 20.148], [0.621, 4.371, 25.675], [9.401, 7.894, 22.014], [3.061, 7.871, 25.623], [-0.102, 1.475, 17.856], [0.284, -0.878, 23.868], [3.003, -0.868, 23.672], [5.433, 7.734, 19.939], [4.531, -0.841, 20.209], [1.759, 2.615, 25.258], [8.304, 0.87, 25.63], [8.204, 3.546, 17.513], [0.295, 6.119, 23.858], [6.876, 5.89, 19.697], [8.267, 6.12, 23.658], [5.547, 0.962, 20.187], [5.627, 4.326, 20.347], [9.384, 5.889, 19.959], [0.62, 7.865, 25.674], [10.462, 4.517, 18.17], [1.553, -1.396, 20.04], [3.928, 6.094, 16.729], [2.563, 0.68, 17.862], [1.765, 2.844, 19.417], [4.333, 5.968, 20.118], [1.813, 7.81, 18.924], [4.311, 4.931, 12.322], [9.477, 5.59, 16.084], [4.992, 9.088, 10.829], [5.117, 4.048, 18.258], [7.68, -1.188, 17.686], [3.436, 7.91, 18.542], [6.896, 2.694, 19.953], [7.701, 3.709, 13.677], [6.748, 5.834, 16.883], [0.727, 8.755, 14.52], [9.423, 0.889, 22.087], [1.694, 2.938, 16.465], [9.876, 7.622, 15.678], [6.986, 4.427, 21.812], [8.225, 0.824, 16.656], [5.053, 3.947, 15.507], [8.923, 7.561, 17.662], [4.239, 4.363, 22.049], [5.21, 5.001, 16.806], [1.534, 1.999, 17.896], [10.098, 0.637, 14.75], [9.97, 3.619, 16.04], [6.444, 0.67, 18.484]]}, "run_times": ["melt and quench of 2 cells with the learned potential PET-MAD, 64 runs (172 atoms): 3,918 to 6,129 s each on 4 vCPUs (AMD EPYC).", "r²SCAN relaxation in VASP, 125 runs (172 atoms): 1,512 to 23,569 s each on 16 vCPUs (AMD EPYC, Intel Xeon).", "HSE06 single point in VASP, 4 runs (172 atoms): 1,584 to 2,868 s each on 16 vCPUs (AMD EPYC).", "r²SCAN relaxation in VASP, with no result as it passed its time limit, 2 runs: 24,004 s each on 16 vCPUs (AMD EPYC)."]}